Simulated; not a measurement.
{"formula": "C16H17ClO2Sn", "space_group": "Cc", "property": "orbital make-up of the electronic states", "method": {"name": "r²SCAN+rVV10, with Löwdin's projections of the states", "program": "our DFT code", "known_error": "In our tests on 61 crystals, our DFT code and VASP agreed within 0.05 eV on a centre and 1 point on a share nine times in ten, but another choice of orbitals often changes a share by 10 to 60% of itself, and typically moves a centre by 0.1 eV, or by 0.3 for an early metal's d and 0.7 for a metal's p."}, "notes": ["Our DFT code projects the states on free atoms' orbitals, made orthogonal by Löwdin's method, and our own script averages over energy, so counts and shares are approximate.", "A shell's centre is the mean energy of the middle 80% of its filled states, over all its element's atoms, and its marks are the means around their 10% and 90% points. Its count includes its share of the bonds, so a formally empty shell has one too.", "What a shell has below the lowest energy that is counted, as in the 2s bands of N, O and F, is left out, so its count can be short.", "Energies are from the valence-band top, and states are counted down to −12 eV, or −17 for Sn 5s. A shell may have gaps between its marks, so its centre is a mean and needn't be a level. Weight in a distant band can pull a mark far out, and the centre too.", "The shares of the highest filled and the lowest empty state are means over any states that are degenerate with them. Those within 0.3 eV can differ, since a flatter band nearby can outweigh that state.", "The rest of the states lies in shells that aren't named, such as most elements' outer s, or in no orbital, as between the atoms.", "These states are calculated without spin–orbit coupling, which would split Sn 5p.", "The remaining notes are on the crystal's structure and ground state.", "The gap in r²SCAN+rVV10 is typically 20 to 30% too narrow, by our tests."], "structure": {"cell": {"a": 11.899, "b": 12.24, "c": 10.725, "beta": 94.64}, "sites": [["Sn", "4a", 0.0041, 0.0581, -0.0009], ["H", "4a", -0.0244, 0.2138, 0.5441], ["H", "4a", 0.0021, 0.4353, 0.3574], ["H", "4a", 0.0522, 0.3429, 0.9168], ["H", "4a", 0.0894, 0.4825, 0.0835], ["H", "4a", 0.1446, 0.1052, 0.4553], ["H", "4a", 0.1617, 0.1489, 0.2262], ["H", "4a", 0.1602, 0.3043, 0.3731], ["H", "4a", 0.2012, 0.0213, 0.5781], ["H", "4a", 0.1988, 0.0375, 0.7989], ["H", "4a", 0.1992, 0.2973, 0.7762], ["H", "4a", 0.2601, 0.118, 0.9226], ["H", "4a", 0.2735, 0.4259, 0.6088], ["H", "4a", 0.3184, 0.0106, 0.3916], ["H", "4a", 0.3494, 0.0835, 0.6874], ["H", "4a", 0.3526, 0.2342, 0.536], ["H", "4a", 0.3419, 0.3109, 0.0988], ["H", "4a", 0.3849, 0.3884, 0.8012], ["C", "4a", 0.0062, 0.1948, 0.1218], ["C", "4a", 0.0031, 0.3683, 0.2915], ["C", "4a", 0.0926, 0.2071, 0.2169], ["C", "4a", 0.0916, 0.2938, 0.3009], ["C", "4a", 0.1326, 0.3843, 0.9279], ["C", "4a", 0.1628, 0.0205, 0.482], ["C", "4a", 0.1536, 0.4626, 0.0209], ["C", "4a", 0.2156, 0.3589, 0.8484], ["C", "4a", 0.239, 0.0343, 0.8939], ["C", "4a", 0.2576, 0.4851, 0.5342], ["C", "4a", 0.32, 0.4108, 0.862], ["C", "4a", 0.3418, 0.4893, 0.9553], ["C", "4a", 0.4175, 0.1424, 0.696], ["C", "4a", 0.4194, 0.228, 0.6111], ["C", "4a", 0.4277, 0.2839, 0.1264], ["C", "4a", 0.478, 0.3618, 0.2261], ["O", "4a", 0.0042, 0.0446, 0.6919], ["O", "4a", 0.4876, 0.3294, 0.3385], ["Cl", "4a", 0.42, 0.1447, 0.1745]], "relaxed_in": "r²SCAN+rVV10", "starting_structure": "a measured one from the Crystallography Open Database"}, "values": {"filled_shells": {"Sn 5s": {"electrons_per_atom": 1.1, "centre_eV": -6.1, "lower_mark_eV": -11.0, "upper_mark_eV": -2.3}, "Sn 5p": {"electrons_per_atom": 1.5, "centre_eV": -2.47, "lower_mark_eV": -7.8, "upper_mark_eV": -0.4}, "H 1s": {"electrons_per_atom": 0.7, "centre_eV": -4.78, "lower_mark_eV": -9.1, "upper_mark_eV": -1.9}, "C 2p": {"electrons_per_atom": 2.9, "centre_eV": -3.73, "lower_mark_eV": -8.1, "upper_mark_eV": -0.3}, "O 2p": {"electrons_per_atom": 4.7, "centre_eV": -3.35, "lower_mark_eV": -7.4, "upper_mark_eV": -0.7}, "Cl 3p": {"electrons_per_atom": 5.1, "centre_eV": -2.2, "lower_mark_eV": -5.3, "upper_mark_eV": -1.0}}, "shares_within_0.3_eV_of_the_valence_band_top_percent": {"C 2p": 91, "O 2p": 4, "Cl 3p": 1, "H 1s": 1, "Sn 5p": 1, "the rest": 1}, "shares_within_0.3_eV_of_the_conduction_band_bottom_percent": {"C 2p": 81, "Sn 5p": 5, "O 2p": 3, "H 1s": 2, "Cl 3p": 1, "the rest": 9}, "shares_of_the_highest_filled_state_percent": {"C 2p": 91, "O 2p": 5, "Cl 3p": 3, "H 1s": 1, "the rest": 1}, "shares_of_the_lowest_empty_state_percent": {"C 2p": 79, "Sn 5p": 8, "O 2p": 2, "H 1s": 1, "Cl 3p": 1, "the rest": 9}}, "ground_state": {"method": "r²SCAN+rVV10", "program": "our DFT code", "energy_above_hull_meV_per_atom": 209, "magnetic_order": "none"}, "notes_on_the_results": {"notes": ["The remaining notes are on the crystal's structure and ground state.", "Its volume ends 8% smaller than in the measured structure from which it began. The calculation leaves out thermal and zero-point expansion."]}, "run_times": {"this_property": ["Our DFT code, r²SCAN+rVV10 single point with density of states (74 atoms, 3×3×3 k-mesh, 294-point k-mesh for the density of states): 6.0 min on 16 vCPUs (AMD EPYC)."]}}